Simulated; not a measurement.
{"formula": "Sr6ScGa(BO3)6", "space_group": "R-3", "property": "lattice thermal conductivity", "of": {"temperature_K": 300}, "method": {"name": "the phonons' Boltzmann equation with three-phonon, four-phonon and isotope scattering, and wave-like tunnelling between branches, on forces from r²SCAN", "program": "The DFT code, phono3py 4.13 and FourPhonon 1.3, with our own scripts for the force constants", "known_error": "In our test of r²SCAN near 300 K on 44 crystals that are bonded in three dimensions, it lay typically 13% above single crystals' measured values and 50% above polycrystals', and one in ten was off by a factor of 2."}, "notes": ["The crystal is taken as perfectly ordered, and any mixing of its elements on one kind of site, as in a solid solution, would usually lower the conductivity, and greatly if their masses differ widely.", "The conductivity is a mean over directions, for the perfect lattice as it is at 0 K, whether or not that survives to this temperature.", "The force constants were fitted to the forces in 48 randomly displaced supercells, with Born charges found by perturbation theory with r²SCAN.", "The strongest bonds set the cubic forces' share, which says little of a loosely held atom.", "The carriers' medians are weighted by the heat that each mode carries, and that of the free path needn't be the product of the other two. These medians follow whichever modes still carry the heat, so more scattering can raise them.", "Branches are counted from the lowest at each wavevector.", "The phonons' mesh has 135 wavevectors, and a listed mode's share of the heat is that of all its equivalent wavevectors together. The modes nearest Γ also stand for the longer waves that the mesh misses, so their shares, and those of the lowest frequencies, depend on the mesh.", "Tunnelling between branches is in the conductivity, and is left out of the shares of the heat and of the medians.", "The grains' walls are taken to scatter every phonon. The values by axis within one grain have the bulk crystal's tunnelling.", "An element's sites are numbered in the order in which the structure lists them.", "Wavevectors q are in the reciprocal axes of the conventional cell.", "The remaining notes are on the crystal's structure and ground state.", "The gap in r²SCAN is typically 20 to 30% too narrow, by our tests."], "structure": {"cell": {"a": 12.069, "c": 9.051}, "sites": [["Sr", "18f", 0.0404, 0.4721, 0.3053], ["Sc", "3a", 0, 0, 0], ["Ga", "3b", 0, 0, 0.5], ["B", "18f", 0.0559, 0.1883, 0.2367], ["O", "18f", 0.0091, 0.264, 0.188], ["O", "18f", 0.0292, 0.8766, 0.1428], ["O", "18f", 0.0463, 0.157, 0.3853]], "relaxed_in": "r²SCAN", "starting_structure": "a calculated one from the Materials Cloud three-dimensional crystals database, as copied in the data set Massive Atomic Diversity"}, "values": {"conductivity_W_per_m_K": 2.7, "conductivity_by_axis_W_per_m_K": {"a": 2.4, "b": 2.4, "c": 3.2}, "isotopically_pure_conductivity_W_per_m_K": 2.7, "conductivity_in_100_nm_grains_W_per_m_K": 2.1, "conductivity_by_axis_within_one_100_nm_grain_W_per_m_K": {"a": 1.9, "b": 1.9, "c": 2.5}, "frequency_below_which_heat_is_carried_in_100_nm_grains_cm-1": {"50%": 61, "90%": 196}, "percent_of_heat_by_the_lowest_three_branches_in_100_nm_grains": 77, "lattice_thermal_diffusivity_mm2_per_s": 1.1, "isochoric_heat_capacity_MJ_per_m3_K": 2.35, "heat_carriers": {"median_free_path_nm": 27, "median_speed_km_per_s": 3.3, "median_lifetime_ps": 8.1, "percent_of_heat_capacity_that_carries_half_the_heat": 0.55}, "frequency_below_which_heat_is_carried_cm-1": {"50%": 59, "90%": 156}, "percent_of_heat_by_frequency_cm-1": {"0 to 50": 37, "50 to 100": 47, "100 to 150": 5, "150 to 200": 4, "200 to 250": 2, "250 to 300": 2, "over 300": 4}, "percent_of_heat_by_branch": {"1": 29, "2": 29, "3": 25, "4": 1, "5": 0, "6": 0, "7 to 96": 16}, "modes_that_carry_the_most_heat": [{"branch": 3, "at": "q = (1/3, 0, 0)", "equivalent_wavevectors": 6, "frequency_cm-1": 61, "speed_km_per_s": 5.3, "lifetime_ps": 8.2, "percent_of_heat": 9.6}, {"branch": 3, "at": "q = (0, 0, 1/5)", "equivalent_wavevectors": 2, "frequency_cm-1": 52, "speed_km_per_s": 6.6, "lifetime_ps": 16, "percent_of_heat": 6.5}, {"branch": 1, "at": "q = (1/3, 0, 0)", "equivalent_wavevectors": 6, "frequency_cm-1": 32, "speed_km_per_s": 3.0, "lifetime_ps": 16, "percent_of_heat": 6.0}, {"branch": 2, "at": "q = (0, 1/3, 1/5)", "equivalent_wavevectors": 6, "frequency_cm-1": 46, "speed_km_per_s": 3.3, "lifetime_ps": 16, "percent_of_heat": 5.9}, {"branch": 2, "at": "q = (1/3, 0, 0)", "equivalent_wavevectors": 6, "frequency_cm-1": 40, "speed_km_per_s": 3.6, "lifetime_ps": 10, "percent_of_heat": 5.6}, {"branch": 1, "at": "q = (0, 1/3, 1/5)", "equivalent_wavevectors": 6, "frequency_cm-1": 42, "speed_km_per_s": 3.3, "lifetime_ps": 14, "percent_of_heat": 5.3}, {"branch": 2, "at": "q = (1/3, 0, 1/5)", "equivalent_wavevectors": 6, "frequency_cm-1": 46, "speed_km_per_s": 3.3, "lifetime_ps": 12, "percent_of_heat": 4.5}, {"branch": 3, "at": "q = (1/3, 0, 1/5)", "equivalent_wavevectors": 6, "frequency_cm-1": 76, "speed_km_per_s": 5.0, "lifetime_ps": 4.5, "percent_of_heat": 3.8}], "heat_capacity_weighted_anharmonic_linewidth_percent_of_frequency": 2.2, "cubic_forces_at_classical_thermal_displacements_percent_of_harmonic": 14, "four_phonon_percent_of_heat_carrying_phonons_scattering": 5, "tunnelling_percent_of_conductivity": 15}, "ground_state": {"method": "r²SCAN", "program": "dft", "energy_above_hull_meV_per_atom": 0, "magnetic_order": "none"}, "notes_on_the_results": {"notes": ["The conductivity would be 5% higher without four-phonon scattering, and unchanged in the relaxation-time approximation.", "Our own correction for the longest sound waves, which phono3py's mesh samples poorly, gives 19% of the conductivity.", "Tunnelling isn't calculated again for the mean values without four-phonon scattering, with one isotope of each element and in grains, but is held at 0.41 W/(m K).", "By the fitted force constants, the lowest optical mode at Γ is 104 cm⁻¹, moving the atoms mostly perpendicular to c, with 95% of its kinetic energy on Sr; and the lowest mode of the waves that double the cell, at q = (1/2, 0, 1/2), is 68 cm⁻¹, with 67% of its kinetic energy on Sr, 19% on O (11% on O3) and 10% on Ga.", "A separate calculation of its harmonic spectrum, by frozen waves, found no imaginary mode at its own wavevectors."]}, "run_times": {"this_property": ["Drawing of randomly displaced supercells: 3 s on 4 vCPUs (Intel Xeon).", "r²SCAN single point, 50 runs: from 11 s (128 atoms, 2 k-points) to 77 s (160 atoms, 2×2×2 k-mesh) on 16 vCPUs (AMD EPYC), summing to 18 min.", "r²SCAN single point, 2 runs (96 atoms, 2 k-points): 26 s each on 4 vCPUs (AMD EPYC).", "r²SCAN DFPT permittivity and Born charges with their ground state (32 atoms, 3×3×3 k-mesh, further k-points of its own for the field's response): 15 s on 16 vCPUs (AMD EPYC).", "phono3py and FourPhonon, phonon Boltzmann transport with three-phonon scattering and randomly sampled four-phonon processes, after a fit of force constants to given forces (32 atoms, 135 three-phonon q-points): 6.4 min on 16 vCPUs (AMD EPYC).", "Together these used 6.5 vCPU-hours."]}}